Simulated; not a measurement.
{"step": "Ir(EtCp)(chd)* → Ir(cyclo[CH2CHCHCHCHCH])(EtCp)* + H*", "abbreviations": {"EtCp": "ethylcyclopentadienyl, C7H9", "chd": "1,3-cyclohexadiene, C6H8"}, "face": "Ir(100)", "about": "Part of a network of reactions for the thermal atomic layer deposition of Ir on itself. The slab was cut from the crystal at rev-vdW-DF2's lattice (a = 3.859 Å), and is 7.7 Å thick, with its lowest 60% of atoms held. In rev-vdW-DF2 its surface energy is 22% above that of the lowest face that was tried, (111). In rev-vdW-DF2's tests of this slab with Cl, CO and an adatom, a finer k-mesh than the energies' moved an energy of adsorption by up to 0.009 eV (0.5%), a wider cell (where the site was the same) by 0.02 eV (0.9%), and more held layers by 0.06 eV (3.3%), where the percentages are of those energies' mean size. This face is as it was cut. A real clean Ir(100) takes on a denser, nearly hexagonal top layer, which many adsorbates undo, and which wasn't calculated.", "method": "Plane-wave PAW DFT in our DFT code. rev-vdW-DF2 made the structures and vibrations, from starts that learned potentials proposed, and r²SCAN+rVV10, optB88-vdW and RPBE are single points on those structures. optB88-vdW is close kin to rev-vdW-DF2, so their agreement shows little, and RPBE has no dispersion, so it binds large fragments too weakly. A star marks what is adsorbed. Each fragment is alone in its cell on a clean face, where a film that grows is crowded and rough. Energies are electronic, with no zero-point energy unless they say so. The slab is Ir125, with its lowest 75 atoms held, in a cell of 1.86 nm² by 27.5 Å, with a dipole correction. Its k-mesh is 2×2 shifted for structures and 3×3 shifted for energies, which are extrapolated from a Gaussian smearing of 0.2 eV. Each energy had a search for lower electronic states. rev-vdW-DF2's also tested for a magnet, and the other methods have spin only where it found one. Wavenumbers are with the slab held still, so by the reduced mass the stretch of a bond to one of its atoms is too low, by up to about half where that atom is much the lighter. Reactants and products are each at their lowest found, and apart, from runs that aren't among those timed here. For a metal complex that any cycle doses, a whole silane, H2, O2, O3 and N2O, that is only among the forms in which it lands from the gas. Free molecules and solids were relaxed in rev-vdW-DF2 too, in cells and meshes of their own, and each method has one cutoff for them and the slab. Atoms count as bonded within 1.22 times the sum of their covalent radii plus 0.1 Å, and hollows of different stacking aren't told apart.", "search": "The learned potential PET-MAD began 18 scans and 40 guesses with the bonds half made, and refined the lowest, which it also tried at 24 other places. Another learned potential climbed from 32 copies of the lowest tops. DFT tried 2 of the lowest paths, and a lower one may exist. Moves between sites and conformers are taken to be faster than the step. One calculator jumped between all these structures, which is the likely cause of any warning on its trajectory's energy.", "known_errors": ["Against 15 barriers of small molecules on Ru, Rh, Ir and NiAl, derived from measurements (three are those of functionals that match molecular beams, one of them RPBE), the mean absolute error was 0.41 eV (46% of the mean size) in rev-vdW-DF2, 0.50 (55%) in r²SCAN+rVV10, 0.35 (39%) in optB88-vdW and 0.16 (18%) in RPBE. On average rev-vdW-DF2 put the 7 from the gas 0.56 eV (77%) too low, the 5 splittings on the surface 0.29 eV (31%) too low and the 3 recombinations 0.28 eV (22%) too high. In rev-vdW-DF2, 29 differences between them of over 0.2 eV (0.87 on average) were 58% off, and 86% had the right sign. So rev-vdW-DF2 missed our pass mark (0.2 eV and 25%, with differences under 50% off and 85% right in sign). RPBE met it. Trends between faces are barely tested. No measured case had a halogen, a precursor or a large ligand, or was on Mo or a silicide.", "In all 26 whole reactions that were checked against tabulated enthalpies (of metal halides, carbonyls and RuO₄), all four methods put the way from the gaseous precursor to the film too far uphill, by a mean 1.6 to 1.9 eV a molecule (47% to 57% of the mean size). Their spread doesn't show this error, and how it's shared among the steps is unknown.", "A random 162 steps were searched again on PET-MAD alone, about three times as hard and from another seed. In rev-vdW-DF2 its top was over 0.1 eV lower (about 14% of a typical barrier) in 24, and that much higher in 11. Only 10 of the lower ones were converged saddles that lead to the products, and those were at most 0.5 eV lower.", "As a test of the program alone, VASP made r²SCAN+rVV10 single points on the same structures for 1099 steps of smaller fragments without spin. Its barriers differed from our DFT code's by a mean 0.004 eV (0.6% of their mean size), and by at most 0.03."], "outcome": "The top is a saddle that was converged on DFT's forces, with a negative curvature along its mode. DFT relaxations from its two sides gave the structures before and after it. Those could stop at 0.05 eV/Å, so either may be a shelf and no true minimum.", "top_above_the_reactants_eV": {"r²SCAN+rVV10": 0.69}, "top_above_the_free_molecule_eV": {"r²SCAN+rVV10": -1.29, "optB88-vdW": -0.97, "RPBE": 0.8, "signs": "differ, but only by RPBE's"}, "reaction_energy_eV": {"rev-vdW-DF2": -3.96, "r²SCAN+rVV10": -4.44, "optB88-vdW": -3.71, "RPBE": -2.41, "range": "2.03 eV, 56% of their mean size (0.73 eV without RPBE)", "signs": "agree"}, "rates": {"about": "By transition-state theory, at kT/h over the highest in free energy of the top and the two sides, with no tunnelling, diffusion or count of equivalent paths. Where two fragments meet, a constant is per site, and is to be multiplied by both coverages. The adsorbate's atoms vibrate harmonically on a rigid slab, with imaginary modes and those under 50 cm⁻¹ raised to that, which understates the entropy of what is loosely bound.", "°C": [200, 300, 400], "forward": {"rev-vdW-DF2_zero_point_change_to_the_top_eV": -0.14, "rev-vdW-DF2_prefactor_over_the_top_at_300_°C_per_s": "4.1e+12", "log10_rate_constant_per_s": {"rev-vdW-DF2": [6.3, 7.4, 8.2], "r²SCAN+rVV10": [6.7, 7.8, 8.5], "optB88-vdW": [6.2, 7.4, 8.2], "RPBE": [6.3, 7.4, 8.2], "range": [0.5, 0.4, 0.3], "range_without_RPBE": [0.5, 0.4, 0.3]}}, "backward": {"rev-vdW-DF2_zero_point_change_to_the_top_eV": 0.06, "rev-vdW-DF2_prefactor_over_the_top_at_300_°C_per_s": "3.9e+14", "log10_rate_constant_per_s": {"rev-vdW-DF2": [-36.0, -27.2, -20.9], "r²SCAN+rVV10": [-40.8, -31.1, -24.3], "optB88-vdW": [-33.4, -25.0, -19.1], "RPBE": [-19.6, -13.6, -9.4], "range": [21.2, 17.5, 14.9], "range_without_RPBE": [7.4, 6.1, 5.2]}}, "from_the_gas": {"about": "Of an ideal gas that is trapped at every collision, and then either leaves or takes this step, on 15 sites a nm².", "collisions_per_site_and_s_at_10_Pa": [4200.0, 3800.0, 3500.0], "log10_chance_per_collision": {"rev-vdW-DF2": [0.0, 0.0, 0.0], "r²SCAN+rVV10": [0.0, 0.0, 0.0], "optB88-vdW": [0.0, 0.0, 0.0], "RPBE": [-12.6, -11.3, -10.3], "range": [12.6, 11.3, 10.3], "range_without_RPBE": [0.0, 0.0, 0.0]}}}, "in_rev-vdW-DF2": {"apart": {"Ir(EtCp)(chd)*": "C to 1 Ir (×2)", "Ir(cyclo[CH2CHCHCHCHCH])(EtCp)*": "Ir to 4 Ir; C to 1 Ir (×7)", "H*": "H to 2 Ir"}, "along_the_path": {"before": {"eV_against_the_top_on_the_structures_mesh": -0.16, "parting_C24–H26_Å": 1.16, "bonded": "H to 1 Ir"}, "top": {"eV_against_the_top_on_the_structures_mesh": 0.0, "parting_C24–H26_Å": 1.45, "bonded": "C to 1 Ir; H to 1 Ir"}, "after": {"eV_against_the_top_on_the_structures_mesh": -0.74, "parting_C24–H26_Å": 2.63, "bonded": "C to 2 Ir; H to 1 Ir; H to 2 Ir"}}, "at_the_top": {"bonds_to_the_slab_Å": {"C24–Ir(s)": [2.33], "H26–Ir(s)": [1.72]}, "own_bonds_Å": {"C2–C6": 1.53, "Ir1–C9": 2.28, "C6–C9": 1.5, "Ir1–C10": 2.21, "C9–C10": 1.43, "Ir1–C12": 2.21, "C10–C12": 1.44, "Ir1–C14": 2.2, "C12–C14": 1.44, "Ir1–C16": 2.25, "C9–C16": 1.44, "C14–C16": 1.44, "Ir1–C18": 2.13, "Ir1–C20": 2.13, "C18–C20": 1.43, "Ir1–C22": 2.15, "C20–C22": 1.45, "C22–C24": 1.51, "C24–C27": 1.52, "Ir1–C30": 2.15, "C18–C30": 1.45, "C27–C30": 1.52}, "bader_charge_e": 0.24, "bader_charges_e": {"Ir1": 0.53, "C2": 0.03, "C6": 0.08, "C9": -0.07, "C10": -0.12, "C12": -0.11, "C14": -0.1, "C16": -0.09, "C18": -0.1, "C20": -0.1, "C22": -0.09, "C24": -0.11, "C27": 0.05, "C30": -0.08}, "work_function_eV": {"clean": 5.81, "with_it": 4.65}, "d_band_centre_of_the_bonded_atoms_when_clean_eV": -2.03, "largest_move_of_a_slab_atom_Å": 0.1, "wavenumbers_cm-1": "759i 21 25 33 45 49 64 88 110 131 155 184 226 238 260 305 347 362 366 409 415 421 457 544 557 581 587 629 638 703 765 792 801 813 815 833 853 861 873 876 884 892 896 927 966 974 999 1006 1023 1027 1035 1041 1043 1056 1080 1104 1169 1189 1200 1208 1245 1248 1285 1297 1332 1341 1348 1360 1375 1380 1383 1407 1423 1438 1446 1458 1681 2834 2860 2913 2913 2937 2954 2971 2998 3017 3047 3054 3076 3079 3091 3130 3147", "structure_Å": "Ir1 0.00 0.00 4.19; C2 3.81 -0.40 4.01; H3 3.84 -0.87 3.01; H4 4.85 -0.24 4.32; H5 3.33 0.59 3.89; C6 3.06 -1.26 5.02; H7 3.09 -0.79 6.02; H8 3.57 -2.23 5.12; C9 1.63 -1.53 4.67; C10 1.10 -1.73 3.35; H11 1.67 -1.67 2.42; C12 -0.30 -2.05 3.44; H13 -0.96 -2.30 2.60; C14 -0.65 -2.01 4.83; H15 -1.64 -2.20 5.24; C16 0.53 -1.70 5.58; H17 0.59 -1.59 6.66; C18 -0.65 1.72 5.26; H19 -0.73 1.71 6.35; C20 0.59 2.00 4.60; H21 1.51 2.24 5.14; C22 0.54 1.81 3.16; H23 1.49 1.83 2.62; C24 -0.63 2.42 2.42; H25 -0.46 3.51 2.28; H26 -0.62 1.40 1.41; C27 -1.96 2.12 3.11; H28 -2.63 1.55 2.44; H29 -2.48 3.07 3.34; C30 -1.70 1.31 4.36; H31 -2.60 0.88 4.82; Ir(s) -0.64 2.50 0.09"}}, "notes": ["Ir(EtCp)(chd)* is taken as it lands from the gas, with no full bond from its Ir to the slab. A form with one may be much lower, and may be the one in which it lands on another face.", "Whatever has over nine atoms other than H is in a wider cell than the rest. Each energy is taken against its own cell's clean slab."], "doubts": ["Some of these results are doubtful; see the notes after them."], "notes_on_the_results": {"doubts": ["Ir(cyclo[CH2CHCHCHCHCH])(EtCp)* has a ring that lies on the slab, and holds its Ir by only one carbon, so it's well on the way to splitting."]}, "run_times": ["a search for a fragment's poses with the learned potential PET-MAD (156 atoms): 2,145 s on 16 vCPUs (AMD EPYC).", "a search for a step's saddles with the learned potential PET-MAD (156 atoms): 4,013 s on 16 vCPUs (Intel Xeon).", "rev-vdW-DF2 search for a saddle and its ends in our DFT code, with the learned potential PET-MAD choosing the steps (156 atoms): 2,058 s on 16 vCPUs (Intel Xeon).", "rev-vdW-DF2 relaxation of a slab in our DFT code (125 atoms): 186 s on 16 vCPUs (Intel Xeon).", "a run of our DFT code that needed more memory, 2 runs (125 to 156 atoms): 261 to 365 s each on 16 vCPUs (Intel Xeon).", "rev-vdW-DF2 single point on a slab in our DFT code, with a search for lower electronic states, 2 runs (125 to 156 atoms): 520 to 1,316 s each on 32 vCPUs (AMD EPYC, Intel Xeon).", "r²SCAN+rVV10 single point on a slab in our DFT code, with a search for lower electronic states, 2 runs (125 to 156 atoms): 524 to 1,595 s each on 16 vCPUs (AMD EPYC, Intel Xeon).", "optB88-vdW single point on a slab in our DFT code, with a search for lower electronic states, 2 runs (125 to 156 atoms): 178 to 383 s each on 16 vCPUs (AMD EPYC, Intel Xeon).", "RPBE single point on a slab in our DFT code, with a search for lower electronic states, 2 runs (125 to 156 atoms): 165 to 179 s each on 16 vCPUs (AMD EPYC).", "rev-vdW-DF2 single point on a slab in our DFT code, with a search for lower electronic states (125 atoms): 92 s on 16 vCPUs (AMD EPYC).", "searches for saddles and their ends with a learned potential, and not DFT (156 atoms): 30 s on one shared H100.", "rev-vdW-DF2 force constants of an adsorbate by finite differences in our DFT code, 6 runs (156 atoms): 2,507 to 3,833 s each on 16 vCPUs (AMD EPYC, Intel Xeon)."]}